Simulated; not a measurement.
{"property": "how strain changes a point defect's energies", "host": "B2 NiAl", "formula": "NiAl", "defect": "Ag on a site of Al", "symbol": "Ag_Al", "method": "Plane-wave PAW DFT, in a supercell of 128 sites with 6×6×6 k-points, Methfessel–Paxton smearing of 0.2 eV and the defect's own symmetry, at 0 K and without vibrations, dispersion or spin–orbit coupling. It started on that site and was rattled and relaxed, and no other site was searched. PBEsol relaxed the atoms to 0.005 eV/Å without strain, and to 0.01 at each strain of the series. r²SCAN and RPBE each moved the atoms again, without strain. Each method has its own lattice and elastic constants, and its cutoff's middle is 390 eV in PBEsol, 570 eV in r²SCAN and 390 eV in RPBE. Each relaxed cell was searched for lower electronic states of that symmetry. A strained one starts from the unstrained structure and magnetic order, so another form may come lower under strain. Dipoles come from the stress less the perfect supercell's, averaged over the defect's own symmetry.", "known_error": "On about 4×4×4 k-points the main method (PBEsol, or RPBE in Fe, Co and Ni) missed 63 measured volumes of solutes and vacancies in elemental metals by just over 25% of their mean size on average, with every clear sign right, which narrowly fails a mark that was set beforehand. It was worst in iron and for both vacancies that were checked, whose contractions came out about twice the measured ones. No compound was checked. The series' departures from straight lines depend on the k-mesh, and are unsure.", "definitions": "Strain and stress are positive in tension. The conventional cell's a lies along x and its b in the plane of x and y, and tensors are listed as xx, yy, zz, yz, xz and xy. The elastic dipole is minus the formation energy's slope in the strain, with the atoms' chemical potentials fixed. The relaxation volume is that energy's slope in the pressure, where 1 Å³ is 6.24 meV/GPa. It's the crystal's change of volume at a fixed number of sites. An atom's listed neighbours are only its nearest, and may leave out bonds that are over about a tenth longer. Under biaxial strain the crystal is a film on the named plane with a free face, and under uniaxial stress a bar along the named direction with free sides, both by linear elasticity.", "notes": [], "host_crystal": {"space_group": "Pm-3m", "a_b_c_Å": {"PBEsol": [2.862, 2.862, 2.862], "r²SCAN": [2.864, 2.864, 2.864], "RPBE": [2.916, 2.916, 2.916]}, "volume_per_atom_Å3": {"PBEsol": 11.72, "r²SCAN": 11.74, "RPBE": 12.4}, "bulk_modulus_GPa": {"PBEsol": 173, "r²SCAN": 176, "RPBE": 149}, "elastic_constants_in_PBEsol_GPa": {"C11": 225, "C12": 147, "C44": 128}}, "structure_in_PBEsol": {"point_group_within_0.04_Å": "m-3m", "in_words": "One Ag has 8 Ni at 2.60 Å and 6 Al at 2.82 Å, and lies on a site of Al, which in the perfect crystal has 8 neighbours at a mean 2.48 Å.", "nearest_atoms_Å": ["Ag 0.00 0.00 0.00", "Ni -1.50 -1.50 -1.50", "Ni -1.50 -1.50 1.50", "Ni 1.50 -1.50 -1.50", "Ni 1.50 -1.50 1.50", "Ni -1.50 1.50 -1.50", "Ni -1.50 1.50 1.50", "Ni 1.50 1.50 -1.50", "Ni 1.50 1.50 1.50", "Al 0.00 0.00 2.82", "Al 2.82 0.00 0.00", "Al 0.00 0.00 -2.82", "Al 0.00 2.82 0.00", "Al -2.82 0.00 0.00", "Al 0.00 -2.82 0.00"]}, "Bader_charges_and_volumes_in_PBEsol": "Ag -0.49 e and 15.9 Å³; the perfect host's Al +1.74 e and 6.2 Å³; the perfect host's Ni -1.74 e and 17.2 Å³", "elastic_dipole_eV": {"PBEsol": [4.1, 4.1, 4.1, 0.0, 0.0, 0.0], "r²SCAN": [4.6, 4.6, 4.6, 0.0, 0.0, 0.0], "RPBE": [4.6, 4.6, 4.6, 0.0, 0.0, 0.0]}, "relaxation_volume_Å3": {"PBEsol": 3.8, "r²SCAN": 4.2, "RPBE": 4.9}, "slopes_of_the_formation_energy": {"meV_per_%_of_biaxial_strain": {"(0 0 1)": {"PBEsol": -29, "r²SCAN": -34, "RPBE": -32}}, "meV_per_%_of_strain_under_uniaxial_stress": {"[1 0 0]": {"PBEsol": -9, "r²SCAN": -10, "RPBE": -10}}}, "agreement_of_the_methods": "Each of the defect's volumes and slopes has 3 methods. Of the 3 that aren't close to zero, they agree on every sign, and their range is a median 15% of the largest size.", "series_in_PBEsol": {"hydrostatic_pressure": {"volume_change_%": [-1.5, 0.0, 1.5], "pressure_GPa": [2.68, 0.0, -2.5], "defect": {"change_in_formation_energy_meV": [64, 0, -60], "mean_distance_from_Ag_to_its_8_nearest_Ni_Å": [2.586, 2.599, 2.612]}}, "biaxial_strain_on_(0 0 1)": {"strain_%": [-2.0, -1.0, 0.0, 1.0, 2.0], "stress_GPa": [-3.42, -1.75, 0.0, 1.86, 3.87], "volume_change_per_unit_strain": 0.69, "defect": {"change_in_formation_energy_meV": [29, 22, 0, -36, -85], "mean_distance_from_Ag_to_its_8_nearest_Ni_Å": [2.586, 2.592, 2.599, 2.606, 2.614]}}, "uniaxial_stress_along_[1 0 0]": {"strain_%": [-1.0, 0.0, 1.0], "stress_GPa": [-1.16, 0.0, 1.02], "volume_change_per_unit_strain": 0.21, "defect": {"change_in_formation_energy_meV": [6, 0, -11], "mean_distance_from_Ag_to_its_8_nearest_Ni_Å": [2.597, 2.599, 2.601]}}}, "run_times": ["PBEsol relaxation, in the DFT code (128 atoms): 25 s on 32 vCPUs (AMD EPYC).", "PBEsol relaxation and search for lower states of the perfect supercell, in the DFT code (128 atoms): 56 s on 32 vCPUs (AMD EPYC).", "PBEsol relaxation and search for lower states, in the DFT code (128 atoms): 79 s on 32 vCPUs (AMD EPYC).", "PBEsol relaxations and searches for lower states under strain of the perfect supercell, in the DFT code, 3 runs (128 atoms): 116 to 393 s each on 32 vCPUs (AMD EPYC).", "PBEsol relaxations and searches for lower states under strain, in the DFT code, 3 runs (128 atoms): 142 to 593 s each on 32 vCPUs (AMD EPYC, Intel Xeon).", "r²SCAN relaxation and search for lower states of the perfect supercell, in the DFT code (128 atoms): 123 s on 32 vCPUs (AMD EPYC).", "r²SCAN relaxation and search for lower states, in the DFT code (128 atoms): 345 s on 32 vCPUs (AMD EPYC).", "RPBE relaxation and search for lower states of the perfect supercell, in the DFT code (128 atoms): 76 s on 32 vCPUs (AMD EPYC).", "RPBE relaxation and search for lower states, in the DFT code (128 atoms): 92 s on 32 vCPUs (Intel Xeon)."]}